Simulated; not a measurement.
{"formula": "HfZn2", "space_group": "Fd-3m", "property": "sound speeds, the Debye temperature, and rough estimates of the thermal conductivity", "method": {"name": "Christoffel's equation for sound, starting from the crystal as relaxed in optB86b-vdW", "program": "VASP 6.6.1", "run_in": "optB86b-vdW", "by_quantity": ["Debye temperature, longitudinal speed of sound, transverse speed of sound: optB86b-vdW, from the elastic constants"], "in_general": "The elastic constants, from strained cells in the ground state's own method, give the speeds and the Debye temperature. Cahill's model gives the conductivity of a glass, and Slack's formula a rough one for the crystal, with no scattering calculated and the anharmonicity guessed from Poisson's ratio. In our test on 51 measured crystals, with r²SCAN's elastic constants, Slack's was typically off by a factor of 2.6, either way. The ground state's own program gives the stresses. Our own scripts fit the elastic constants to them, and apply the published formulas."}, "structure": {"origin_choice": 2, "cell": {"a": 7.276}, "sites": [["Hf", "8a", 0.125, 0.125, 0.125], ["Zn", "16d", 0.5, 0.5, 0.5]], "relaxed_in": "optB86b-vdW", "starting_structure": "a measured one from the Crystallography Open Database"}, "values": {"longitudinal_sound_speed_of_a_polycrystal_in_km/s": 4.35, "shear_sound_speed_of_a_polycrystal_in_km/s": 2.4, "Debye_mean_of_the_sound_speeds_in_km/s": 2.67, "highest_sound_speed_in_any_direction_in_km/s": 4.37, "lowest_sound_speed_in_any_direction_in_km/s": 2.36, "acoustic_impedance_of_a_polycrystal_in_MRayl": 46.4, "Debye_temperature_from_the_elastic_constants_in_K": 315, "least_lattice_thermal_conductivity_at_300_K_by_Cahill's_model_in_W/(m_K)": 0.74, "lattice_thermal_conductivity_at_300_K_by_Slack's_formula_in_W/(m_K)": null}, "notes_on_the_results": {"notes": ["Sound, from the elastic constants by VASP's optB86b-vdW: in a polycrystal 4.35 km/s lengthwise and 2.40 in shear, from a bulk modulus of 120 GPa, a shear modulus of 61.3 GPa and a density of 10.67 g/cm³. Its acoustic impedance is 46.4 MRayl.", "The three waves' speeds in km/s are 4.32, 2.42 and 2.42 along a. Over all directions they range from 2.36 to 4.37.", "Debye temperature: 315 K, from a mean speed of 2.67 km/s, which is over the single crystal's directions and weights the slowest waves most.", "Cahill's model gives 0.74 W/(m K) at 300 K for the conductivity that its lattice would have as a glass, which is roughly the least that it could have.", "In optB86b-vdW it is a metal, whose electrons carry and scatter heat, so Slack's estimate is left out."]}, "run_times": {"this_calculation": ["The learned potential PET-OMat, finite-difference Hessian to precondition DFT's relaxation, 3 runs (6 atoms): 1 to 12 s each on 4 vCPUs (AMD EPYC), summing to 24 s.", "VASP, optB86b-vdW relaxation in a fixed cell for the elastic constants, 3 runs (6 atoms, 13×13×13 k-mesh, spin-polarised): from 2.1 min (1 step) to 16 min (3 steps) on 16 vCPUs, summing to 28 min.", "Together these used 7.4 vCPU-hours."]}}